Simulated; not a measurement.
{"formula": "YGaO3", "space_group": "C2/c", "property": "Seebeck coefficient against doping and temperature", "of": {"carriers": "electrons"}, "method": {"name": "Boltzmann equation at a constant relaxation time, on r²SCAN's bands with spin–orbit coupling", "program": "The DFT code and BoltzTraP2 26.3.1", "known_error": "In our only tests with gaps over 1 eV in r²SCAN, on three oxides and TiCoSb, whose gaps reach 2.2 eV, it fell short of all 14 measured coefficients, typically by a third."}, "notes": ["BoltzTraP2 interpolated the bands from 179 k-points that symmetry leaves distinct, and misses further points near the edges by about 2 meV.", "Each mass is that of one parabolic band with as many electrons and the same conductivity or Seebeck coefficient.", "The values without an axis are for grains of all orientations side by side. In so low a symmetry the axes are the conductivity's principal ones, which are found anew at each doping and temperature.", "While one sign of carrier conducts, the coefficient depends on how the relaxation time changes with energy, and not on its length. The second set of values has scattering in proportion to the density of states, which in doped crystals missed measurements by more, nearly always falling short, and sometimes had the wrong sign.", "The highest power factor is sought among the dopings of 10¹⁷ to 10²¹ per cm³ that give the coefficient the carriers' own sign, and leave the Fermi level within 0.5 eV of the gap.", "Doping only moves the Fermi level in the static crystal's bands, which is crude at 10²¹ per cm³. Phonon drag and polarons are left out, and whether the crystal can be so doped or so heated isn't calculated.", "The remaining notes are on the crystal's structure and ground state.", "Another structure of this formula, one from the Materials Project in space group P6_3cm, lies 17 meV per atom below the crystal.", "The gap in r²SCAN is typically 20 to 30% too narrow, by our tests."], "caution": "Some of these results are doubtful; see the notes after them.", "values": {"net_doping_per_cm3": [1e+18, 1e+19, 1e+20, 1e+21], "seebeck_coefficient_microvolt_per_K": {"300 K": [-384, -195, -60, null], "600 K": [-475, -280, -111, null], "900 K": [-529, -332, -152, null]}, "seebeck_coefficient_with_scattering_by_density_of_states_microvolt_per_K": {"300 K": [-334, -152, -36, null], "600 K": [-424, -231, -73, null], "900 K": [-476, -280, -106, null]}, "seebeck_coefficient_by_axis_microvolt_per_K": {"best conducting": {"300 K": [-384, -195, -60, null], "600 K": [-475, -280, -112, null], "900 K": [-529, -333, -152, null]}, "second": {"300 K": [-384, -195, -60, null], "600 K": [-475, -280, -111, null], "900 K": [-529, -332, -152, null]}, "third": {"300 K": [-384, -195, -60, null], "600 K": [-475, -280, -112, null], "900 K": [-529, -332, -152, null]}}, "conductivity_over_relaxation_time_1e18_per_ohm_m_s": {"300 K": [0.064, 0.64, 6.0, null], "600 K": [0.062, 0.61, 5.8, null], "900 K": [0.059, 0.59, 5.6, null]}, "conductivity_over_relaxation_time_by_axis_1e18_per_ohm_m_s": {"best conducting": {"300 K": [0.066, 0.65, 6.1, null], "600 K": [0.063, 0.63, 6.0, null], "900 K": [0.061, 0.61, 5.8, null]}, "second": {"300 K": [0.064, 0.63, 5.9, null], "600 K": [0.061, 0.61, 5.8, null], "900 K": [0.059, 0.58, 5.6, null]}, "third": {"300 K": [0.063, 0.63, 5.9, null], "600 K": [0.061, 0.61, 5.8, null], "900 K": [0.059, 0.58, 5.6, null]}}, "fermi_level_above_the_conduction_band_bottom_eV": {"300 K": [-0.05, 0.02, 0.17, null], "600 K": [-0.15, -0.03, 0.16, null], "900 K": [-0.28, -0.1, 0.14, null]}, "conductivity_mass_in_electron_masses": {"300 K": [0.44, 0.44, 0.47, null], "600 K": [0.46, 0.46, 0.48, null], "900 K": [0.47, 0.48, 0.5, null]}, "seebeck_mass_in_electron_masses": {"300 K": [0.43, 0.43, 0.44, null], "600 K": [0.43, 0.43, 0.44, null], "900 K": [0.44, 0.44, 0.45, null]}, "highest_power_factor_over_relaxation_time_1e10_W_per_m_K2_s": {"300 K": 2.7, "600 K": 7.4, "900 K": 13}, "doping_at_that_power_factor_per_cm3": {"300 K": 3e+19, "600 K": 7e+19, "900 K": 1e+20}, "seebeck_coefficient_at_that_power_factor_microvolt_per_K": {"300 K": -130, "600 K": -135, "900 K": -137}, "gap_of_these_bands_eV": 4.03}, "structure": {"cell": {"a": 10.177, "b": 9.454, "c": 5.655, "beta": 101.61}, "sites": [["Y", "4e", 0, 0.0973, 0.25], ["Y", "4e", 0, 0.6925, 0.25], ["Ga", "8f", 0.2041, 0.4068, 0.2843], ["O", "8f", 0.1115, 0.1013, 0.6377], ["O", "8f", 0.1196, 0.258, 0.1169], ["O", "8f", 0.1442, 0.4416, 0.5726]], "relaxed_in": "r²SCAN", "starting_structure": "a calculated one from the Alexandria database"}, "ground_state": {"method": "r²SCAN", "program": "dft", "energy_above_hull_meV_per_atom": 55, "magnetic_order": "none"}, "notes_on_the_results": {"notes": ["The bands have a gap of 4.03 eV, against a gap of 4.03 eV without spin–orbit coupling.", "Within 0.3 eV of their bottom, the conduction bands have minima at Γ (one valley).", "A null Seebeck coefficient at one doping is where the Fermi level would lie over 0.5 eV beyond the gap, which wasn't calculated.", "The remaining notes are on the crystal's structure and ground state.", "Another structure of this formula, one built by analogy in space group Pnma, lies 24 meV per atom below the crystal."]}, "run_times": {"this_property": ["r²SCAN+SOC single point with band energies, 3 runs (20 atoms, 36 k-points): from 16 s (bands at 48 k-points) to 29 s (bands at 124 k-points) on 16 vCPUs (AMD EPYC), summing to 66 s.", "BoltzTraP2, band interpolation and Boltzmann transport (20 atoms, 14 bands, 179 irreducible k-points): 6 s on 4 vCPUs (AMD EPYC).", "BoltzTraP2, band interpolation and search for valleys (20 atoms, 14 bands, 179 irreducible k-points): 3 s on 4 vCPUs (AMD EPYC).", "Together these used 18 vCPU-minutes."]}}